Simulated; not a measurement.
{"formula": "La3Ir2Sn4", "space_group": "C2/m", "property": "orbital make-up of the electronic states", "method": {"name": "r²SCAN, with Löwdin's projections of the states", "program": "our DFT code", "known_error": "In our tests on 61 crystals, our DFT code and VASP agreed within 0.05 eV on a centre and 1 point on a share nine times in ten, but another choice of orbitals often changes a share by 10 to 60% of itself, and typically moves a centre by 0.1 eV, or by 0.3 for an early metal's d and 0.7 for a metal's p."}, "notes": ["Our DFT code projects the states on free atoms' orbitals, made orthogonal by Löwdin's method, and our own script averages over energy, so counts and shares are approximate.", "A shell's centre is the mean energy of the middle 80% of its filled states, over all its element's atoms, and its marks are the means around their 10% and 90% points. Its count includes its share of the bonds, so a formally empty shell has one too.", "Energies are from the Fermi level, and states are counted down to −12 eV, or −17 for La 5d, Sn 5s and Sn 5p. A shell may have gaps between its marks, so its centre is a mean and needn't be a level. Weight in a distant band can pull a mark far out, and the centre too.", "Densities of states are of both spins, and are converged to about 5%, except beside narrow peaks and in dips. Those at the Fermi level are averaged over about 0.1 eV, so beside a steep edge they take in its tail.", "The rest of the states lies in shells that aren't named, such as most elements' outer s, or in no orbital, as between the atoms. Most metals' empty p shells aren't projected on, so their neighbours' counts and shares take in part of that weight.", "The d shell of La is wide enough to take in part of the neighbours' states, so its weight in the filled states and at the Fermi level can be too high.", "The f shell of La is empty in the free atom, so its count is mixed in from other states, and its weight in the filled states and at the Fermi level depends much on the projection.", "These states are calculated without spin–orbit coupling, which would split Ir 5d and Sn 5p."], "values": {"filled_shells": {"La 5d": {"electrons_per_atom": 2.2, "centre_eV": -2.19, "lower_mark_eV": -6.8, "upper_mark_eV": -0.3}, "La 4f": {"electrons_per_atom": 0.2, "centre_eV": -1.6, "lower_mark_eV": -4.4, "upper_mark_eV": -0.2}, "Ir 5d": {"electrons_per_atom": 8.1, "centre_eV": -2.54, "lower_mark_eV": -4.2, "upper_mark_eV": -1.0}, "Sn 5s": {"electrons_per_atom": 1.4, "centre_eV": -7.58, "lower_mark_eV": -8.9, "upper_mark_eV": -3.6}, "Sn 5p": {"electrons_per_atom": 2.7, "centre_eV": -2.61, "lower_mark_eV": -5.3, "upper_mark_eV": -0.6}}, "states_at_the_fermi_level_per_eV_per_atom": 0.52, "mean_states_per_eV_per_atom_in_ranges_from_the_fermi_level": {"−1.5 to 0 eV": 0.7, "−0.3 to 0 eV": 0.67, "0 to 0.3 eV": 0.41, "0 to 1.5 eV": 0.57}, "shares_at_the_fermi_level_percent": {"La 5d": 48, "Sn 5p": 21, "Ir 5d": 18, "La 4f": 4, "Sn 5s": 2, "the rest": 6}, "states_at_the_fermi_level_per_eV_per_atom_of_its_element": {"La 5d": 0.75, "La 4f": 0.067, "Ir 5d": 0.42, "Sn 5s": 0.026, "Sn 5p": 0.25}}, "structure": {"cell": {"a": 11.909, "b": 4.627, "c": 8.937, "beta": 106.56}, "sites": [["La", "2a", 0, 0, 0], ["La", "4i", 0.3724, 0, 0.313], ["Ir", "4i", 0.2987, 0, 0.6214], ["Sn", "4i", 0.095, 0, 0.392], ["Sn", "4i", 0.2948, 0, 0.9206]], "relaxed_in": "r²SCAN", "starting_structure": "a calculated one from the Alexandria database"}, "ground_state": {"method": "r²SCAN", "program": "our DFT code", "energy_above_hull_meV_per_atom": 62, "magnetic_order": "none"}, "notes_on_the_results": {"notes": ["Within 1.5 eV of the Fermi level the density of states, per eV and atom and averaged over about 0.1 eV, is highest (0.92) at −0.80 eV. Within 1.5 eV of the Fermi level it is lowest (0.38) at +0.15 eV."]}, "run_times": {"this_property": ["Our DFT code, r²SCAN single point with density of states (9 atoms, 256 k-points, 1,800-point k-mesh for the density of states): 64 s on 16 vCPUs (Intel Xeon)."]}}